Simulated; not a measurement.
{"formula": "Ca4O3F2", "space_group": "C2/m", "property": "lattice thermal conductivity", "of": {"temperature_K": 600}, "method": {"name": "the phonons' Boltzmann equation with three-phonon, four-phonon and isotope scattering, and wave-like tunnelling between branches, on forces from r²SCAN", "program": "The DFT code, phono3py 4.13 and FourPhonon 1.3, with our own scripts for the force constants", "known_error": "In our test of r²SCAN near 300 K on 7 crystals with such strongly damped phonons, it was typically a factor of 1.4 from the measured value, and mostly too low."}, "notes": ["The crystal is taken as perfectly ordered, and any mixing of its elements on one kind of site, as in a solid solution, would usually lower the conductivity, and greatly if their masses differ widely.", "The conductivity is a mean over directions, for the perfect lattice as it is at 0 K, whether or not that survives to this temperature.", "The force constants were fitted to the forces in 158 randomly displaced supercells, with Born charges found by perturbation theory with r²SCAN.", "The strongest bonds set the cubic forces' share, which says little of a loosely held atom.", "The carriers' medians are weighted by the heat that each mode carries, and that of the free path needn't be the product of the other two. These medians follow whichever modes still carry the heat, so more scattering can raise them.", "Branches are counted from the lowest at each wavevector.", "The phonons' mesh has 1,050 wavevectors, and a listed mode's share of the heat is that of all its equivalent wavevectors together. The modes nearest Γ also stand for the longer waves that the mesh misses, so their shares, and those of the lowest frequencies, depend on the mesh.", "Tunnelling between branches is in the conductivity, and is left out of the shares of the heat and of the medians.", "An element's sites are numbered in the order in which the structure lists them.", "Wavevectors q are in the reciprocal axes of the conventional cell.", "The remaining notes are on the crystal's structure and ground state.", "The gap in r²SCAN is typically 20 to 30% too narrow, by our tests."], "caution": "Some of these results are doubtful; see the notes after them.", "values": {"conductivity_W_per_m_K": 3.8, "conductivity_by_axis_W_per_m_K": {"a": 3.3, "b": 5.1, "c": 3.4}, "principal_conductivities_W_per_m_K": [2.7, 3.5, 5.1], "isotopically_pure_conductivity_W_per_m_K": 3.8, "conductivity_in_100_nm_grains_W_per_m_K": 3.2, "conductivity_by_axis_within_one_100_nm_grain_W_per_m_K": {"a": 2.7, "b": 4.4, "c": 2.8}, "frequency_below_which_heat_is_carried_in_100_nm_grains_cm-1": {"50%": 108, "90%": 241}, "percent_of_heat_by_the_lowest_three_branches_in_100_nm_grains": 63, "lattice_thermal_diffusivity_mm2_per_s": 1.4, "isochoric_heat_capacity_MJ_per_m3_K": 2.6, "heat_carriers": {"median_free_path_nm": 9.5, "median_speed_km_per_s": 3.4, "median_lifetime_ps": 2.4, "percent_of_heat_capacity_that_carries_half_the_heat": 1.6}, "frequency_below_which_heat_is_carried_cm-1": {"50%": 92, "90%": 228}, "percent_of_heat_by_frequency_cm-1": {"0 to 50": 24, "50 to 100": 30, "100 to 150": 16, "150 to 200": 14, "200 to 250": 9, "250 to 300": 2, "300 to 350": 2, "over 350": 4}, "percent_of_heat_by_branch": {"1": 27, "2": 23, "3": 19, "4": 5, "5": 5, "6": 3, "7 to 27": 18}, "modes_that_carry_the_most_heat": [{"branch": 2, "at": "q = (1/5, 1/15, −1/7)", "equivalent_wavevectors": 4, "frequency_cm-1": 41, "speed_km_per_s": 4.3, "lifetime_ps": 28, "percent_of_heat": 2.9}, {"branch": 1, "at": "q = (0, 1/15, 0)", "equivalent_wavevectors": 2, "frequency_cm-1": 21, "speed_km_per_s": 3.4, "lifetime_ps": 51, "percent_of_heat": 2.0}, {"branch": 3, "at": "q = (1/5, 0, −1/7)", "equivalent_wavevectors": 2, "frequency_cm-1": 46, "speed_km_per_s": 7.1, "lifetime_ps": 12, "percent_of_heat": 1.9}, {"branch": 3, "at": "q = (0, 1/15, 1/7)", "equivalent_wavevectors": 4, "frequency_cm-1": 64, "speed_km_per_s": 6.8, "lifetime_ps": 5.7, "percent_of_heat": 1.5}, {"branch": 3, "at": "q = (0, 1/15, 0)", "equivalent_wavevectors": 2, "frequency_cm-1": 51, "speed_km_per_s": 7.6, "lifetime_ps": 7.2, "percent_of_heat": 1.4}, {"branch": 1, "at": "q = (1/5, 1/15, −1/7)", "equivalent_wavevectors": 4, "frequency_cm-1": 31, "speed_km_per_s": 3.5, "lifetime_ps": 21, "percent_of_heat": 1.4}, {"branch": 1, "at": "q = (1/5, 0, −1/7)", "equivalent_wavevectors": 2, "frequency_cm-1": 23, "speed_km_per_s": 3.7, "lifetime_ps": 32, "percent_of_heat": 1.4}, {"branch": 1, "at": "q = (0, 0, 1/7)", "equivalent_wavevectors": 2, "frequency_cm-1": 22, "speed_km_per_s": 3.3, "lifetime_ps": 38, "percent_of_heat": 1.3}], "heat_capacity_weighted_anharmonic_linewidth_percent_of_frequency": 4.5, "cubic_forces_at_classical_thermal_displacements_percent_of_harmonic": 24, "four_phonon_percent_of_heat_carrying_phonons_scattering": 11, "tunnelling_percent_of_conductivity": 14}, "structure": {"cell": {"a": 11.384, "b": 3.371, "c": 8.601, "beta": 123.66}, "sites": [["Ca", "4i", 0.23, 0, 0.2945], ["Ca", "4i", 0.4077, 0, 0.108], ["O", "2a", 0, 0, 0], ["O", "4i", 0.1988, 0, 0.8134], ["F", "4i", 0.3668, 0, 0.6199]], "relaxed_in": "r²SCAN", "starting_structure": "a calculated one from the Alexandria database"}, "ground_state": {"method": "r²SCAN", "program": "dft", "energy_above_hull_meV_per_atom": 75, "magnetic_order": "none"}, "notes_on_the_results": {"notes": ["The direction of the lowest principal value lies 26° from the normal to b and c.", "The conductivity would be 13% higher without four-phonon scattering, and unchanged in the relaxation-time approximation.", "Our own correction for the longest sound waves, which phono3py's mesh samples poorly, gives 9% of the conductivity.", "The grains' walls are taken to scatter every phonon. The conductivity in grains includes 0.52 W/(m K) of tunnelling, which was calculated again with the walls' scattering added to the modes' widths. The values by axis within one grain include tunnelling.", "Tunnelling isn't calculated again for the mean values without four-phonon scattering and with one isotope of each element, but is held at 0.52 W/(m K).", "By the fitted force constants, the lowest optical mode at Γ is 131 cm⁻¹, with 82% of its kinetic energy on Ca (61% on Ca1 and 22% on Ca2) and 11% on F; and the lowest mode of the waves that double the cell, at q = (0, 0, 1/2), is 57 cm⁻¹, moving the atoms mostly along a, with 69% of its kinetic energy on Ca (36% on Ca2 and 33% on Ca1) and 22% on O (14% on O2). A mode can be low because its atoms are heavy, so these shares needn't show which atom is held most loosely.", "At 600 K its phonons are strongly damped. Heat then also shifts their frequencies, which is left out, and can change the value by a third or more.", "A separate calculation of its harmonic spectrum, by frozen waves, found no imaginary mode at its own wavevectors."]}, "run_times": {"this_property": ["Drawing of randomly displaced supercells: 2 s on 4 vCPUs (AMD EPYC).", "r²SCAN single point, 160 runs: from 6 s (27 atoms, 8 k-points) to 56 s (45 atoms, 8 k-points) on 4 vCPUs, summing to 58 min.", "r²SCAN single point, 2 runs (45 atoms, 12 k-points): 9 to 11 s each on 16 vCPUs.", "r²SCAN DFPT permittivity and Born charges with their ground state (9 atoms, 81 k-points, further k-points of its own for the field's response): 5 s on 16 vCPUs (AMD EPYC).", "phono3py and FourPhonon, phonon Boltzmann transport with three-phonon scattering and randomly sampled four-phonon processes, after a fit of force constants to given forces (9 atoms, 1,050 three-phonon q-points): 6.4 min on 16 vCPUs (Intel Xeon).", "Together these used 5.7 vCPU-hours."]}}